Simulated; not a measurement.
{"formula": "Y2TeSe2", "space_group": "Immm", "property": "point defect", "of": {"defect": "interstitial H"}, "method": {"name": "HSE06 supercell at one k-point, with the atoms held where r²SCAN+rVV10 left them after a search in PBEsol, and corrected for its size", "program": "VASP 6.6.1, with our DFT code for the band gap and the permittivities, and pydefect 0.10.1 for the correction", "known_error": "Hydrogen's levels were 0.09 eV from measured ones on average in eight semiconductors."}, "notes": ["Charges from +1 to −1 were calculated, in a supercell of 50 atoms whose images lie 12.0 Å apart. There, at one mean-value k-point, away from Γ, VASP relaxed ten defect structures with PBEsol, and then, with r²SCAN+rVV10, the best at each charge that the defect held. A relaxation stops, often at its first step in the second functional, once it is predicted to gain under 4 meV more in the first or 8 meV in the second, and that gain is counted. One that runs out of steps may have up to 50 meV left. The size correction (after Kumagai and Oba) uses a static permittivity of 11.9 to 16.4 by axis.", "Only its likeliest places were calculated, so a lower one may have been missed. Only the nearest neighbours are listed, so longer bonds may be left out.", "The remaining notes are on the crystal's structure and ground state.", "The gap in r²SCAN+rVV10 is typically 20 to 30% too narrow, by our tests.", "With spin–orbit coupling a gap in r²SCAN+rVV10 is usually too narrow, so it needn't be nearer the real one than the gap without."], "structure": {"cell": {"a": 4.225, "b": 5.631, "c": 13.301}, "sites": [["Y", "4i", 0, 0, 0.1658], ["Te", "2b", 0, 0.5, 0.5], ["Se", "4j", 0.5, 0, 0.3096]], "relaxed_in": "r²SCAN+rVV10", "starting_structure": "a calculated one, made by putting other elements into a structure from the Materials Project or the Crystallography Open Database and relaxing it with the learned potential PET-OMat"}, "values": {"host_band_gap_eV": 2.14, "stable_charges": [1, -1], "transition_levels": [{"charges": "+1/-1", "above_valence_band_eV": 1.45, "below_conduction_band_eV": 0.69}]}, "ground_state": {"method": "r²SCAN+rVV10", "program": "our DFT code", "energy_above_hull_meV_per_atom": 14, "magnetic_order": "none"}, "notes_on_the_results": {"notes": ["VASP then ran HSE06 on three of the defect's structures and on the perfect cell, with the atoms held. Those are the states that were stable in r²SCAN or might become so, and the hybrid hasn't tested any other charge. The valence-band top is the perfect cell's highest level, moved by r²SCAN's step from its k-point to the true top, and the gap of 2.1 eV is HSE06's by our DFT code. These values leave out spin–orbit coupling, which narrows the ground state's gap by 0.15 eV.", "As the Fermi level rises through the gap, the defect's charge goes from +1 to −1. (+1/−1) lies 1.45 eV above the valence-band top and 0.69 eV below the conduction-band bottom. It takes more than one electron at once (negative U), and there the charge 0 lies 0.66 eV higher by a hydrogen-like estimate.", "Counting from the valence-band top, the study from r²SCAN+rVV10's energies, in the same gap, has (+1/−1) at 1.40 eV.", "At a charge of +1, it has 1 Te at 1.68 Å. At a charge of −1, it has 2 Y at 2.08 Å, and 2 Te atoms have moved 0.8 Å away from it."]}, "run_times": {"this_property": ["Our DFT code, r²SCAN single point, 2 runs (5 atoms): 6 s (64 k-points) and 6 s (240 k-points) on 4 vCPUs.", "Our DFT code, r²SCAN single point with band energies, 2 runs (5 atoms, 64 k-points): 5 s (bands at 9 k-points) and 10 s (bands at 78 k-points) on 4 vCPUs.", "Our DFT code, HSE06 single point with band energies (5 atoms, 72 k-points, bands at 5 k-points): 83 s on 16 vCPUs (Intel Xeon).", "Our DFT code, r²SCAN single point with band energies (5 atoms, 135 k-points, bands at 4 k-points): 10 s on 4 vCPUs (Intel Xeon).", "Our DFT code, r²SCAN DFPT Γ-point phonons, permittivity and Born charges with their ground state (5 atoms, 96 k-points, further k-points of its own for the field's response): 27 s on 16 vCPUs (Intel Xeon).", "pydefect, finite-size charge corrections, 12 runs: 1 to 3 s each on 4 vCPUs (AMD EPYC), summing to 27 s.", "Its runs, timed or not, include those on the perfect crystal, and the semilocal search for the defect's structures."]}}